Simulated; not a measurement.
{"formula": "C7H16AgB11N4", "space_group": "P-1", "property": "band gap", "method": {"name": "HSE06, without phonons or spin–orbit coupling, but for the values that name the coupling", "program": "dft", "known_error": "In our tests on crystals of molecules or rare-gas atoms, HSE06's gap was 2 to 4.6 eV narrower than our G₀W₀'s and 3.8 narrower than one measured band gap, though 0.3 above one edge of absorption."}, "notes": ["Coordinates of k are in the reciprocal axes of the conventional cell."], "structure": {"cell": {"a": 9.62, "b": 9.866, "c": 10.141, "alpha": 74.55, "beta": 64.91, "gamma": 62.69}, "sites": [["Ag", "2i", 0.2176, 0.3402, 0.2881], ["B", "2i", 0.007, 0.2018, 0.1704], ["B", "2i", 0.0489, 0.8129, 0.6359], ["B", "2i", 0.0817, 0.6315, 0.7383], ["B", "2i", 0.0939, 0.9216, 0.7151], ["B", "2i", 0.1448, 0.6274, 0.8813], ["B", "2i", 0.1533, 0.808, 0.8662], ["B", "2i", 0.2359, 0.6521, 0.5693], ["B", "2i", 0.2437, 0.8311, 0.5549], ["B", "2i", 0.2947, 0.5382, 0.7198], ["B", "2i", 0.3077, 0.8279, 0.6963], ["B", "2i", 0.3388, 0.6465, 0.7987], ["C", "2i", 0.1858, 0.207, 0.783], ["C", "2i", 0.2037, 0.2467, 0.6296], ["C", "2i", 0.2459, 0.6873, 0.1966], ["C", "2i", 0.3327, 0.7874, 0.1605], ["C", "2i", 0.3467, 0.124, 0.8025], ["C", "2i", 0.3778, 0.6674, 0.6159], ["C", "2i", 0.485, 0.7446, 0.0335], ["N", "2i", 0.1761, 0.608, 0.2301], ["N", "2i", 0.2156, 0.2788, 0.5089], ["N", "2i", 0.3962, 0.2866, 0.0685], ["N", "2i", 0.4732, 0.0586, 0.8194], ["H", "2i", -0.0075, 0.4454, 0.2472], ["H", "2i", 0.0254, 0.0577, 0.7099], ["H", "2i", 0.0512, 0.1292, 0.4232], ["H", "2i", 0.1139, 0.5519, 0.9943], ["H", "2i", 0.1267, 0.8649, 0.9695], ["H", "2i", 0.1119, 0.1367, 0.8325], ["H", "2i", 0.1153, 0.3118, 0.8399], ["H", "2i", 0.1503, 0.154, 0.092], ["H", "2i", 0.2808, 0.593, 0.4625], ["H", "2i", 0.2502, 0.9066, 0.1406], ["H", "2i", 0.2954, 0.893, 0.4388], ["H", "2i", 0.3792, 0.4049, 0.7108], ["H", "2i", 0.3622, 0.784, 0.2549], ["H", "2i", 0.4014, 0.8861, 0.6715], ["H", "2i", 0.4526, 0.5849, 0.8416], ["H", "2i", 0.5071, 0.6233, 0.5446]], "relaxed_in": "r²SCAN+rVV10", "starting_structure": "a measured one from the Crystallography Open Database"}, "values": {"band_gap_eV": 5.98, "gap_type": "indirect", "valence_top_at": "zone-boundary point k = (0.5, 0.5, 0)", "conduction_bottom_at": "zone-boundary point k = (0, 0, 0.5)", "least_direct_gap_eV": 6.03, "least_direct_gap_at": "zone-boundary point k = (0.5, 0.5, 0)", "band_gap_with_spin_orbit_eV": 5.92}, "ground_state": {"method": "r²SCAN+rVV10", "program": "dft", "energy_above_hull_meV_per_atom": 442, "band_gap_eV": 4.64, "magnetic_order": "none"}, "notes_on_the_results": {"notes": ["The gap with spin–orbit coupling is HSE06's, less the 0.06 eV that the coupling takes from the gap in r²SCAN on this structure.", "The remaining notes are on the crystal's structure and ground state.", "Its volume ends 6% smaller than in the measured structure from which it began. The calculation leaves out thermal and zero-point expansion."]}, "run_times": {"this_property": ["HSE06 single point with band energies (78 atoms, 8 k-points, bands at 6 k-points): 53 s on 32 vCPUs (Intel Xeon).", "r²SCAN single point, 2 runs (78 atoms): 24 s (3×3×3 k-mesh) and 53 s (4×4×4 k-mesh) on 16 vCPUs (Intel Xeon).", "r²SCAN single point with band energies, 2 runs (78 atoms, 3×3×3 k-mesh): 33 s (bands at 31 k-points) and 69 s (bands at 68 k-points) on 16 vCPUs (Intel Xeon).", "r²SCAN+SOC single point with band energies (78 atoms, 3×3×3 k-mesh, with a search for the band edges over many further k-points): 1.9 min on 16 vCPUs (Intel Xeon).", "Together these used 1.8 vCPU-hours.", "Of these, the runs added for a study of the band edges with spin–orbit coupling (methods run: r²SCAN, r²SCAN+SOC) used 78 vCPU-minutes.", "A calculation may also rest on runs that weren't added for it."]}}